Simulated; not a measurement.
{"formula": "Ni7GeSb2P2", "space_group": "I4/mmm", "property": "electric field gradients and quadrupole couplings", "method": {"name": "r²SCAN", "program": "our DFT code", "known_error": "In our tests on 74 crystals, 83 quadrupole couplings of various elements lay typically 10% from the measured ones, and within 25% four times in five, though small ones can be far off."}, "notes": ["The gradients are for atoms at rest. Vzz is the tensor's principal value of largest size. A coupling is the size of eQVzz/h, for the isotope's tabulated quadrupole moment Q (Stone, IAEA, INDC(NDS)-0833, 2021). A site's number counts its element's sites in the structure's order.", "Spin–orbit coupling is left out, which can move the gradients at and beside Sb. In our tests it moved some heavy elements' by next to nothing, and Bi's in Bi₂Se₃ by over half."], "caution": "Some of these results are doubtful; see the notes after them.", "values": {"sites": {"Ni1": {"Vzz_1e21_V_per_m2": -3.78, "asymmetry": 0.0, "isotope": "61Ni", "quadrupole_coupling_size_MHz": 14.8, "highest_NQR_line_MHz": 7.41}, "Ni2": {"Vzz_1e21_V_per_m2": -4.63, "asymmetry": 0.0, "isotope": "61Ni", "quadrupole_coupling_size_MHz": 18.1, "highest_NQR_line_MHz": 9.07}, "Ni3": {"Vzz_1e21_V_per_m2": -0.69, "asymmetry": 0.58, "isotope": "61Ni", "quadrupole_coupling_size_MHz": 2.71, "highest_NQR_line_MHz": 1.43}, "Ge": {"Vzz_1e21_V_per_m2": 0.73, "asymmetry": 0.0, "isotope": "73Ge", "quadrupole_coupling_size_MHz": 3.44, "highest_NQR_line_MHz": 0.573}, "Sb": {"Vzz_1e21_V_per_m2": 4.64, "asymmetry": 0.0, "Vzz_axis": "along c (towards a neighbouring Ni)", "isotope": "121Sb", "quadrupole_coupling_size_MHz": 60.9, "highest_NQR_line_MHz": 18.3}, "P": {"Vzz_1e21_V_per_m2": -3.21, "asymmetry": 0.0}}}, "structure": {"cell": {"a": 3.573, "c": 27.168}, "sites": [["Ni", "2a", 0, 0, 0], ["Ni", "4e", 0, 0, 0.1925], ["Ni", "8g", 0, 0.5, 0.0654], ["Ge", "2b", 0, 0, 0.5], ["Sb", "4e", 0, 0, 0.2892], ["P", "4e", 0, 0, 0.1124]], "relaxed_in": "r²SCAN", "starting_structure": "a calculated one from the Alexandria database"}, "ground_state": {"method": "r²SCAN", "program": "our DFT code", "energy_above_hull_meV_per_atom": 87, "magnetic_order": "none"}, "notes_on_the_results": {"notes": ["By Löwdin's projections, Sb's p orbital along the axis of Vzz holds 1.08 electrons, and the two across it 1.13 each on average. These counts move charge from anions to cations, so they compare only between sites with like neighbours, and to about 0.03 electron. In our tests an imbalance of under 0.2 electron followed the gradient poorly.", "The gradient at Ni1, Ni2 and Ni3 is less sure than the known error says. In our repeats of gradients over 0.3 × 10²¹ V/m² that passed our other checks, our DFT code's and VASP's sizes differed by over a quarter at 17 of 48 sites of Ni and 12 of 44 of Ir, against 4% of all others.", "At Ni1, Ni2, Ni3, Ge and P, a coarser mesh of k-points may change the gradient by up to a quarter, or by 0.04 × 10²¹ V/m² where it is small."]}, "run_times": {"this_property": ["Our DFT code, r²SCAN single point with electric field gradients (12 atoms, 1,323 k-points): 28 s on 16 vCPUs (Intel Xeon).", "Our DFT code, r²SCAN single point with electric field gradients (12 atoms, 512 k-points): 59 s on 4 vCPUs (Intel Xeon).", "Our DFT code, r²SCAN single point (12 atoms, 512 k-points): 72 s on 4 vCPUs (Intel Xeon).", "Together these used 16 vCPU-minutes."]}}